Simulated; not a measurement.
{"material": "amorphous Si₀.₈Al₀.₂O₁.₆₃N₀.₁₈ on 4H-SiC", "family": "amorphous insulators on GaN and silicon carbide", "design": {"channel": "4H-SiC", "host": "Si", "guest": "Al", "share": 0.2, "nitrogen": 0.1}, "what": "one periodic stack of amorphous Si₀.₈Al₀.₂O₁.₆₃N₀.₁₈ and 4H-SiC(0001), with two interfaces", "formula": "Al8C120H24N8O76Si152", "method": "Quenched from the melt with the learned potential PET-MAD, and partly relaxed in r²SCAN with the channel's inner planes held. The barriers use this stack's line-up, HSE06 edges for the channel, and dielectric-dependent PBE0 edges for the vibrating glass. The channel is two mirrored halves, whose backs are capped with hydrogen and face each other across a gap.", "check_against_measurements": {"summary": "Barriers for holes were compared with 18 photoemission values from three groups, mostly of simple oxides on GaN. A change of insulator within one group's values was 0.63 eV off, against 1.03 eV for predicting no change, but among the metal oxides alone it was hardly better than predicting no change. Barriers for electrons failed the same check (1.6 eV off, no better than no change), and oxynitrides, the interface's own dipole and the other properties are unchecked.", "properties": {"barrier for holes": {"bar": "missed, with an error in a change of 0.63 eV, where 0.5 was allowed and predicting no change gives 1.03", "least_change_taken_as_resolved": "0.65 eV"}}, "failed": {"barrier for electrons": "an error in a change of 1.63 eV, against a bar of 0.50 and 1.60 for predicting no change"}}, "known_limit": "Against 12 measured cases on GaN and SiC, ten of this method's conduction edges were within about 0.8 eV, as often high as low. MgO's was about 3 eV too low, and that of an oxide of Al and Ti 1.5 eV too high. So a change in the barrier for electrons between insulators was no better than predicting none.", "caveats": ["By our own rule, a cell is partly crystallised if its cations' strongest Bragg peak is over half a perfect crystal's. Glassy ones have 0.15 to 0.4 of it, and some lie between.", "The hybrid's gaps of these glasses can miss those of real films by about 2 eV either way. Silica's is 9.9 eV against a measured 8.9 (Afanas'ev and Stesmans, 2000), and MgO's barriers on GaN are 2.3 eV for holes and 0.1 for electrons, against a measured 1.2 and 2.8 (Supardan and colleagues, 2019)."], "against_photoemission": "This very pair wasn't compared. In the check's SiO₂ on 4H-SiC, the insulator's conduction edge over the channel's valence edge is 0.13 eV above one group's measured value, and the barrier for holes is 0.88 eV above one group's measured value. Nitrogen moves the valence edge, and this design may miss by another amount.", "quench_ps": 13.8, "partly_crystallised": false, "strongest_bragg_peak_of_the_cations": 0.202, "barriers_ev": {"electrons": 2.994, "holes": 2.094}, "r2scan_gap_at_one_k_point_ev": 2.845, "largest_force_left_ev_angstrom": 0.081, "structure_from_learned_potential": {"lattice_angstrom": [[9.228, 5.328, 0.0], [-9.228, 5.328, 0.0], [0.0, 0.0, 46.903]], "sites_fractional": [["Si", 0.0013, 0.5008, 0.5851], ["Si", 0.1613, 0.8425, 0.5863], ["Si", 0.9872, 0.9931, 0.5837], ["Si", 0.1616, 0.3326, 0.584], ["Si", 0.335, 0.6685, 0.5853], ["Si", 0.3322, 0.1787, 0.5853], ["Si", 0.5005, 0.5071, 0.5835], ["Si", 0.6628, 0.844, 0.583], ["Si", 0.4986, 0.0101, 0.5848], ["Si", 0.6636, 0.3369, 0.5811], ["Si", 0.8314, 0.6686, 0.5833], ["Si", 0.8285, 0.1751, 0.5829], ["C", 0.1669, 0.6731, 0.5737], ["C", 0.3294, 0.0074, 0.5727], ["C", 0.1598, 0.1654, 0.5722], ["C", 0.3293, 0.4995, 0.5714], ["C", 0.4934, 0.8377, 0.5709], ["C", 0.4973, 0.3388, 0.5699], ["C", 0.666, 0.6746, 0.5706], ["C", 0.8309, 0.0071, 0.5703], ["C", 0.6623, 0.1703, 0.5688], ["C", 0.8353, 0.5021, 0.5706], ["C", 0.9967, 0.8336, 0.57], ["C", 0.0013, 0.3375, 0.5704], ["Si", 0.1669, 0.6685, 0.5316], ["Si", 0.3326, 0.0014, 0.5314], ["Si", 0.1654, 0.1663, 0.5309], ["Si", 0.3324, 0.4997, 0.5306], ["Si", 0.4983, 0.834, 0.5307], ["Si", 0.4991, 0.3337, 0.5301], ["Si", 0.6667, 0.6683, 0.5305], ["Si", 0.833, 0.001, 0.5303], ["Si", 0.6657, 0.1668, 0.5297], ["Si", 0.8344, 0.5003, 0.5303], ["Si", 0.9996, 0.8331, 0.5303], ["Si", 0.0006, 0.3341, 0.5303], ["C", 0.1667, 0.5, 0.5173], ["C", 0.3333, 0.8333, 0.5173], ["C", 0.1667, 1.0, 0.5173], ["C", 0.3333, 0.3333, 0.5173], ["C", 0.5, 0.6667, 0.5173], ["C", 0.5, 0.1667, 0.5173], ["C", 0.6667, 0.5, 0.5173], ["C", 0.8333, 0.8333, 0.5173], ["C", 0.6667, 1.0, 0.5173], ["C", 0.8333, 0.3333, 0.5173], ["C", 0.0, 0.6667, 0.5173], ["C", 0.0, 0.1667, 0.5173], ["Si", 0.1667, 0.5, 0.4769], ["Si", 0.3333, 0.8333, 0.4769], ["Si", 0.1667, 1.0, 0.4769], ["Si", 0.3333, 0.3333, 0.4769], ["Si", 0.5, 0.6667, 0.4769], ["Si", 0.5, 0.1667, 0.4769], ["Si", 0.6667, 0.5, 0.4769], ["Si", 0.8333, 0.8333, 0.4769], ["Si", 0.6667, 1.0, 0.4769], ["Si", 0.8333, 0.3333, 0.4769], ["Si", 0.0, 0.6667, 0.4769], ["Si", 0.0, 0.1667, 0.4769], ["C", 0.1667, 0.6667, 0.4635], ["C", 0.3333, 0.0, 0.4635], ["C", 0.1667, 0.1667, 0.4635], ["C", 0.3333, 0.5, 0.4635], ["C", 0.5, 0.8333, 0.4635], ["C", 0.5, 0.3333, 0.4635], ["C", 0.6667, 0.6667, 0.4635], ["C", 0.8333, 0.0, 0.4635], ["C", 0.6667, 0.1667, 0.4635], ["C", 0.8333, 0.5, 0.4635], ["C", 0.0, 0.8333, 0.4635], ["C", 0.0, 0.3333, 0.4635], ["Si", 0.1667, 0.6667, 0.4232], ["Si", 0.3333, 0.0, 0.4232], ["Si", 0.1667, 0.1667, 0.4232], ["Si", 0.3333, 0.5, 0.4232], ["Si", 0.5, 0.8333, 0.4232], ["Si", 0.5, 0.3333, 0.4232], ["Si", 0.6667, 0.6667, 0.4232], ["Si", 0.8333, 0.0, 0.4232], ["Si", 0.6667, 0.1667, 0.4232], ["Si", 0.8333, 0.5, 0.4232], ["Si", 0.0, 0.8333, 0.4232], ["Si", 0.0, 0.3333, 0.4232], ["C", 1.0, 0.5, 0.4099], ["C", 0.1667, 0.8333, 0.4099], ["C", 0.0, 0.0, 0.4099], ["C", 0.1667, 0.3333, 0.4099], ["C", 0.3333, 0.6667, 0.4099], ["C", 0.3333, 0.1667, 0.4099], ["C", 0.5, 0.5, 0.4099], ["C", 0.6667, 0.8333, 0.4099], ["C", 0.5, 1.0, 0.4099], ["C", 0.6667, 0.3333, 0.4099], ["C", 0.8333, 0.6667, 0.4099], ["C", 0.8333, 0.1667, 0.4099], ["Si", 1.0, 0.5, 0.3695], ["Si", 0.1667, 0.8333, 0.3695], ["Si", 0.0, 0.0, 0.3695], ["Si", 0.1667, 0.3333, 0.3695], ["Si", 0.3333, 0.6667, 0.3695], ["Si", 0.3333, 0.1667, 0.3695], ["Si", 0.5, 0.5, 0.3695], ["Si", 0.6667, 0.8333, 0.3695], ["Si", 0.5, 1.0, 0.3695], ["Si", 0.6667, 0.3333, 0.3695], ["Si", 0.8333, 0.6667, 0.3695], ["Si", 0.8333, 0.1667, 0.3695], ["C", 0.1667, 0.6667, 0.3561], ["C", 0.3333, 0.0, 0.3561], ["C", 0.1667, 0.1667, 0.3561], ["C", 0.3333, 0.5, 0.3561], ["C", 0.5, 0.8333, 0.3561], ["C", 0.5, 0.3333, 0.3561], ["C", 0.6667, 0.6667, 0.3561], ["C", 0.8333, 0.0, 0.3561], ["C", 0.6667, 0.1667, 0.3561], ["C", 0.8333, 0.5, 0.3561], ["C", 0.0, 0.8333, 0.3561], ["C", 0.0, 0.3333, 0.3561], ["H", 0.1667, 0.6667, 0.3333], ["H", 0.3333, 0.0, 0.3333], ["H", 0.1667, 0.1667, 0.3333], ["H", 0.3333, 0.5, 0.3333], ["H", 0.5, 0.8333, 0.3333], ["H", 0.5, 0.3333, 0.3333], ["H", 0.6667, 0.6667, 0.3333], ["H", 0.8333, 0.0, 0.3333], ["H", 0.6667, 0.1667, 0.3333], ["H", 0.8333, 0.5, 0.3333], ["H", 0.0, 0.8333, 0.3333], ["H", 0.0, 0.3333, 0.3333], ["Si", 0.0014, 0.5016, 0.002], ["Si", 0.165, 0.8295, 0.9999], ["Si", 0.0014, 0.0026, 0.9959], ["Si", 0.1689, 0.3384, 0.0004], ["Si", 0.334, 0.6672, 0.9997], ["Si", 0.3392, 0.168, 0.9979], ["Si", 0.4968, 0.5009, 0.0008], ["Si", 0.6681, 0.8366, 0.0013], ["Si", 0.5035, 0.0049, 0.9997], ["Si", 0.6686, 0.3356, 0.0014], ["Si", 0.8299, 0.6671, 0.0026], ["Si", 0.8402, 0.1739, 0.9996], ["C", 0.1691, 0.6675, 0.0139], ["C", 0.3331, 0.9996, 0.0125], ["C", 0.1692, 0.1676, 0.0107], ["C", 0.334, 0.502, 0.0144], ["C", 0.5002, 0.8362, 0.0126], ["C", 0.5001, 0.3349, 0.0134], ["C", 0.6646, 0.6669, 0.0146], ["C", 0.837, 0.0044, 0.012], ["C", 0.6708, 0.1691, 0.0137], ["C", 0.834, 0.5027, 0.0139], ["C", 0.9991, 0.8356, 0.0128], ["C", 0.0024, 0.3354, 0.015], ["Si", 0.1676, 0.6669, 0.0539], ["Si", 0.3332, 0.0001, 0.0532], ["Si", 0.167, 0.1662, 0.0525], ["Si", 0.3332, 0.5002, 0.0541], ["Si", 0.4997, 0.834, 0.0535], ["Si", 0.4992, 0.3332, 0.0537], ["Si", 0.666, 0.6664, 0.0544], ["Si", 0.8348, 0.0013, 0.0531], ["Si", 0.6676, 0.1668, 0.0538], ["Si", 0.8333, 0.5003, 0.0543], ["Si", 0.0, 0.8346, 0.0534], ["Si", 0.0005, 0.3334, 0.0543], ["C", 0.1667, 0.5, 0.067], ["C", 0.3333, 0.8333, 0.067], ["C", 0.1667, 1.0, 0.067], ["C", 0.3333, 0.3333, 0.067], ["C", 0.5, 0.6667, 0.067], ["C", 0.5, 0.1667, 0.067], ["C", 0.6667, 0.5, 0.067], ["C", 0.8333, 0.8333, 0.067], ["C", 0.6667, 1.0, 0.067], ["C", 0.8333, 0.3333, 0.067], ["C", 0.0, 0.6667, 0.067], ["C", 0.0, 0.1667, 0.067], ["Si", 0.1667, 0.5, 0.1074], ["Si", 0.3333, 0.8333, 0.1074], ["Si", 0.1667, 1.0, 0.1074], ["Si", 0.3333, 0.3333, 0.1074], ["Si", 0.5, 0.6667, 0.1074], ["Si", 0.5, 0.1667, 0.1074], ["Si", 0.6667, 0.5, 0.1074], ["Si", 0.8333, 0.8333, 0.1074], ["Si", 0.6667, 1.0, 0.1074], ["Si", 0.8333, 0.3333, 0.1074], ["Si", 0.0, 0.6667, 0.1074], ["Si", 0.0, 0.1667, 0.1074], ["C", 0.1667, 0.6667, 0.1208], ["C", 0.3333, 0.0, 0.1208], ["C", 0.1667, 0.1667, 0.1208], ["C", 0.3333, 0.5, 0.1208], ["C", 0.5, 0.8333, 0.1208], ["C", 0.5, 0.3333, 0.1208], ["C", 0.6667, 0.6667, 0.1208], ["C", 0.8333, 0.0, 0.1208], ["C", 0.6667, 0.1667, 0.1208], ["C", 0.8333, 0.5, 0.1208], ["C", 0.0, 0.8333, 0.1208], ["C", 0.0, 0.3333, 0.1208], ["Si", 0.1667, 0.6667, 0.1611], ["Si", 0.3333, 0.0, 0.1611], ["Si", 0.1667, 0.1667, 0.1611], ["Si", 0.3333, 0.5, 0.1611], ["Si", 0.5, 0.8333, 0.1611], ["Si", 0.5, 0.3333, 0.1611], ["Si", 0.6667, 0.6667, 0.1611], ["Si", 0.8333, 0.0, 0.1611], ["Si", 0.6667, 0.1667, 0.1611], ["Si", 0.8333, 0.5, 0.1611], ["Si", 0.0, 0.8333, 0.1611], ["Si", 0.0, 0.3333, 0.1611], ["C", 1.0, 0.5, 0.1744], ["C", 0.1667, 0.8333, 0.1744], ["C", 0.0, 0.0, 0.1744], ["C", 0.1667, 0.3333, 0.1744], ["C", 0.3333, 0.6667, 0.1744], ["C", 0.3333, 0.1667, 0.1744], ["C", 0.5, 0.5, 0.1744], ["C", 0.6667, 0.8333, 0.1744], ["C", 0.5, 1.0, 0.1744], ["C", 0.6667, 0.3333, 0.1744], ["C", 0.8333, 0.6667, 0.1744], ["C", 0.8333, 0.1667, 0.1744], ["Si", 1.0, 0.5, 0.2147], ["Si", 0.1667, 0.8333, 0.2147], ["Si", 0.0, 0.0, 0.2147], ["Si", 0.1667, 0.3333, 0.2147], ["Si", 0.3333, 0.6667, 0.2147], ["Si", 0.3333, 0.1667, 0.2147], ["Si", 0.5, 0.5, 0.2147], ["Si", 0.6667, 0.8333, 0.2147], ["Si", 0.5, 1.0, 0.2147], ["Si", 0.6667, 0.3333, 0.2147], ["Si", 0.8333, 0.6667, 0.2147], ["Si", 0.8333, 0.1667, 0.2147], ["C", 0.1667, 0.6667, 0.2282], ["C", 0.3333, 0.0, 0.2282], ["C", 0.1667, 0.1667, 0.2282], ["C", 0.3333, 0.5, 0.2282], ["C", 0.5, 0.8333, 0.2282], ["C", 0.5, 0.3333, 0.2282], ["C", 0.6667, 0.6667, 0.2282], ["C", 0.8333, 0.0, 0.2282], ["C", 0.6667, 0.1667, 0.2282], ["C", 0.8333, 0.5, 0.2282], ["C", 0.0, 0.8333, 0.2282], ["C", 0.0, 0.3333, 0.2282], ["H", 0.1667, 0.6667, 0.251], ["H", 0.3333, 0.0, 0.251], ["H", 0.1667, 0.1667, 0.251], ["H", 0.3333, 0.5, 0.251], ["H", 0.5, 0.8333, 0.251], ["H", 0.5, 0.3333, 0.251], ["H", 0.6667, 0.6667, 0.251], ["H", 0.8333, 0.0, 0.251], ["H", 0.6667, 0.1667, 0.251], ["H", 0.8333, 0.5, 0.251], ["H", 0.0, 0.8333, 0.251], ["H", 0.0, 0.3333, 0.251], ["Si", 0.0482, 0.9127, 0.6411], ["N", 0.7679, 0.7253, 0.711], ["O", 0.3819, 0.7926, 0.8494], ["O", 0.2666, 0.026, 0.7291], ["Si", 0.8125, 0.2116, 0.6791], ["O", 0.1657, 0.6005, 0.8795], ["O", 0.377, 0.0723, 0.8349], ["O", 0.8743, 0.2036, 0.9647], ["O", 0.6833, 0.6961, 0.9207], ["O", 0.8627, 0.4562, 0.8223], ["O", 0.5719, 0.1992, 0.9187], ["Al", 0.6675, 0.195, 0.6346], ["N", 0.1547, 0.8448, 0.8643], ["N", 0.6256, 0.3055, 0.86], ["Si", 0.556, 0.8792, 0.8507], ["O", 0.0924, 0.3226, 0.8735], ["Al", 0.356, 0.9279, 0.7391], ["O", 0.5155, 0.5116, 0.618], ["Si", 0.1036, 0.9511, 0.739], ["O", 0.5171, 0.0327, 0.9649], ["O", 0.5153, 0.9974, 0.718], ["O", 0.3412, 0.5981, 0.7724], ["O", 0.1346, 0.6492, 0.8242], ["Al", 0.4538, 0.5453, 0.7607], ["O", 0.8908, 0.8399, 0.8183], ["Si", 0.3305, 0.5093, 0.9497], ["O", 0.9766, 0.2932, 0.6663], ["O", 0.9601, 0.9569, 0.6178], ["O", 0.0643, 0.5162, 0.7748], ["O", 0.14, 0.8028, 0.9657], ["Si", 0.5461, 0.3909, 0.7426], ["O", 0.6494, 0.5109, 0.6683], ["Si", 0.7435, 0.7457, 0.8368], ["O", 0.6484, 0.398, 0.7173], ["Si", 0.0014, 0.5669, 0.802], ["Si", 0.9213, 0.7264, 0.6988], ["O", 0.9761, 0.807, 0.6677], ["O", 0.2505, 0.7404, 0.7402], ["O", 0.1456, 0.0923, 0.856], ["Si", 0.7651, 0.4781, 0.8472], ["O", 0.1382, 0.0714, 0.656], ["O", 0.4224, 0.9828, 0.774], ["O", 0.0865, 0.9392, 0.7739], ["Si", 0.6988, 0.8063, 0.8942], ["O", 0.9832, 0.9973, 0.7287], ["O", 0.3468, 0.6442, 0.6197], ["Si", 0.2054, 0.5846, 0.7526], ["O", 0.609, 0.0445, 0.841], ["O", 0.2784, 0.3307, 0.6724], ["O", 0.0199, 0.487, 0.6202], ["Si", 0.2317, 0.2338, 0.6447], ["O", 0.1172, 0.1477, 0.9085], ["Al", 0.9691, 0.7655, 0.8791], ["O", 0.3352, 0.6539, 0.9646], ["O", 0.6049, 0.2281, 0.8048], ["Si", 0.1709, 0.2256, 0.8767], ["O", 0.8119, 0.6704, 0.9656], ["Si", 0.2094, 0.7229, 0.8543], ["Si", 0.0748, 0.4115, 0.643], ["Si", 0.9347, 0.8119, 0.787], ["O", 0.831, 0.9596, 0.911], ["O", 0.6574, 0.3445, 0.6167], ["O", 0.8213, 0.2067, 0.616], ["O", 0.6944, 0.575, 0.8337], ["Si", 0.0105, 0.3575, 0.9527], ["O", 0.8226, 0.6497, 0.6177], ["Si", 0.4436, 0.4863, 0.8912], ["O", 0.5535, 0.6396, 0.8773], ["O", 0.8713, 0.58, 0.8725], ["O", 0.6929, 0.155, 0.7595], ["O", 0.8934, 0.5641, 0.6921], ["Si", 0.7302, 0.4343, 0.6873], ["O", 0.4642, 0.8291, 0.6585], ["Si", 0.5503, 0.1461, 0.7747], ["O", 0.6608, 0.3246, 0.9668], ["Si", 0.9866, 0.0049, 0.9236], ["O", 0.811, 0.1702, 0.7115], ["O", 0.6324, 0.806, 0.831], ["O", 0.144, 0.8625, 0.6211], ["O", 0.5272, 0.4063, 0.9052], ["O", 0.6168, 0.8916, 0.8829], ["O", 0.4404, 0.6014, 0.68], ["Al", 0.6643, 0.5055, 0.631], ["O", 0.3623, 0.1234, 0.8866], ["Al", 0.6327, 0.6632, 0.6835], ["O", 0.3764, 0.1735, 0.9632], ["O", 0.5162, 0.0461, 0.6186], ["Al", 0.9973, 0.8095, 0.951], ["N", 0.001, 0.9814, 0.9595], ["O", 0.6694, 0.8195, 0.9668], ["O", 0.4206, 0.4328, 0.7286], ["Si", 0.5278, 0.1807, 0.9516], ["N", 0.1712, 0.3663, 0.9639], ["Si", 0.1501, 0.4603, 0.8956], ["O", 0.0336, 0.7892, 0.7245], ["N", 0.7233, 0.298, 0.669], ["Al", 0.3001, 0.4447, 0.7015], ["Si", 0.6577, 0.6729, 0.9537], ["O", 0.6985, 0.9199, 0.7351], ["O", 0.9993, 0.8489, 0.9143], ["Si", 0.635, 0.8987, 0.6493], ["Si", 0.6728, 0.0579, 0.7314], ["O", 0.6554, 0.8768, 0.6162], ["O", 0.3369, 0.3551, 0.8696], ["N", 0.4951, 0.5242, 0.9634], ["N", 0.3155, 0.4991, 0.9132], ["O", 0.7097, 0.0655, 0.6596], ["Si", 0.364, 0.6575, 0.6545], ["O", 0.9924, 0.487, 0.9675], ["O", 0.1514, 0.3228, 0.6234], ["O", 0.8188, 0.8032, 0.8695], ["O", 0.198, 0.4801, 0.7257], ["O", 0.197, 0.5417, 0.663], ["Si", 0.8146, 0.8651, 0.7346], ["Si", 0.5542, 0.16, 0.8359], ["O", 0.8078, 0.8017, 0.7664], ["O", 0.4911, 0.2402, 0.7576], ["O", 0.593, 0.5143, 0.7672], ["O", 0.0225, 0.3976, 0.9196], ["Si", 0.2577, 0.0276, 0.8599], ["Si", 0.5246, 0.2637, 0.8916], ["O", 0.9451, 0.6672, 0.7874], ["O", 0.7063, 0.8162, 0.6636], ["O", 0.3315, 0.2197, 0.6198]]}, "structure_after_r2scan": {"lattice_angstrom": [[9.228, 5.328, 0.0], [-9.228, 5.328, 0.0], [0.0, 0.0, 46.903]], "sites_fractional": [["Si", 0.0017, 0.4967, 0.5855], ["Si", 0.162, 0.8375, 0.5857], ["Si", 0.9883, 0.9891, 0.5837], ["Si", 0.162, 0.3285, 0.5843], ["Si", 0.3363, 0.6651, 0.586], ["Si", 0.3319, 0.1733, 0.5849], ["Si", 0.4997, 0.5024, 0.5837], ["Si", 0.6643, 0.84, 0.583], ["Si", 0.4979, 0.0047, 0.5849], ["Si", 0.6643, 0.3347, 0.5813], ["Si", 0.8315, 0.6645, 0.5834], ["Si", 0.828, 0.1689, 0.5835], ["C", 0.1676, 0.6689, 0.5739], ["C", 0.3298, 0.0032, 0.5723], ["C", 0.1601, 0.1621, 0.5721], ["C", 0.3292, 0.4964, 0.5717], ["C", 0.4942, 0.8339, 0.571], ["C", 0.4976, 0.3351, 0.5699], ["C", 0.6658, 0.6707, 0.5707], ["C", 0.8321, 0.0035, 0.5702], ["C", 0.6628, 0.1673, 0.5693], ["C", 0.836, 0.4988, 0.5706], ["C", 0.9968, 0.8297, 0.5699], ["C", 0.0002, 0.3327, 0.5709], ["Si", 0.1671, 0.6675, 0.5318], ["Si", 0.3327, 0.0007, 0.5313], ["Si", 0.1652, 0.1657, 0.5309], ["Si", 0.3324, 0.4992, 0.5309], ["Si", 0.4982, 0.8332, 0.5309], ["Si", 0.4992, 0.3331, 0.5301], ["Si", 0.6667, 0.6677, 0.5306], ["Si", 0.8334, 0.0008, 0.5304], ["Si", 0.6657, 0.1663, 0.53], ["Si", 0.8347, 0.4998, 0.5305], ["Si", 0.9994, 0.8324, 0.5303], ["Si", 0.0003, 0.3331, 0.5306], ["C", 0.1667, 0.5, 0.5173], ["C", 0.3333, 0.8333, 0.5173], ["C", 0.1667, 1.0, 0.5173], ["C", 0.3333, 0.3333, 0.5173], ["C", 0.5, 0.6667, 0.5173], ["C", 0.5, 0.1667, 0.5173], ["C", 0.6667, 0.5, 0.5173], ["C", 0.8333, 0.8333, 0.5173], ["C", 0.6667, 1.0, 0.5173], ["C", 0.8333, 0.3333, 0.5173], ["C", 0.0, 0.6667, 0.5173], ["C", 0.0, 0.1667, 0.5173], ["Si", 0.1667, 0.5, 0.4769], ["Si", 0.3333, 0.8333, 0.4769], ["Si", 0.1667, 1.0, 0.4769], ["Si", 0.3333, 0.3333, 0.4769], ["Si", 0.5, 0.6667, 0.4769], ["Si", 0.5, 0.1667, 0.4769], ["Si", 0.6667, 0.5, 0.4769], ["Si", 0.8333, 0.8333, 0.4769], ["Si", 0.6667, 1.0, 0.4769], ["Si", 0.8333, 0.3333, 0.4769], ["Si", 0.0, 0.6667, 0.4769], ["Si", 0.0, 0.1667, 0.4769], ["C", 0.1667, 0.6667, 0.4635], ["C", 0.3333, 0.0, 0.4635], ["C", 0.1667, 0.1667, 0.4635], ["C", 0.3333, 0.5, 0.4635], ["C", 0.5, 0.8333, 0.4635], ["C", 0.5, 0.3333, 0.4635], ["C", 0.6667, 0.6667, 0.4635], ["C", 0.8333, 0.0, 0.4635], ["C", 0.6667, 0.1667, 0.4635], ["C", 0.8333, 0.5, 0.4635], ["C", 0.0, 0.8333, 0.4635], ["C", 0.0, 0.3333, 0.4635], ["Si", 0.1667, 0.6667, 0.4232], ["Si", 0.3333, 0.0, 0.4232], ["Si", 0.1667, 0.1667, 0.4232], ["Si", 0.3333, 0.5, 0.4232], ["Si", 0.5, 0.8333, 0.4232], ["Si", 0.5, 0.3333, 0.4232], ["Si", 0.6667, 0.6667, 0.4232], ["Si", 0.8333, 0.0, 0.4232], ["Si", 0.6667, 0.1667, 0.4232], ["Si", 0.8333, 0.5, 0.4232], ["Si", 0.0, 0.8333, 0.4232], ["Si", 0.0, 0.3333, 0.4232], ["C", 1.0, 0.5, 0.4099], ["C", 0.1667, 0.8333, 0.4099], ["C", 0.0, 0.0, 0.4099], ["C", 0.1667, 0.3333, 0.4099], ["C", 0.3333, 0.6667, 0.4099], ["C", 0.3333, 0.1667, 0.4099], ["C", 0.5, 0.5, 0.4099], ["C", 0.6667, 0.8333, 0.4099], ["C", 0.5, 1.0, 0.4099], ["C", 0.6667, 0.3333, 0.4099], ["C", 0.8333, 0.6667, 0.4099], ["C", 0.8333, 0.1667, 0.4099], ["Si", 1.0, 0.5, 0.3695], ["Si", 0.1667, 0.8333, 0.3695], ["Si", 0.0, 0.0, 0.3695], ["Si", 0.1667, 0.3333, 0.3695], ["Si", 0.3333, 0.6667, 0.3695], ["Si", 0.3333, 0.1667, 0.3695], ["Si", 0.5, 0.5, 0.3695], ["Si", 0.6667, 0.8333, 0.3695], ["Si", 0.5, 1.0, 0.3695], ["Si", 0.6667, 0.3333, 0.3695], ["Si", 0.8333, 0.6667, 0.3695], ["Si", 0.8333, 0.1667, 0.3695], ["C", 0.1667, 0.6667, 0.3561], ["C", 0.3333, 0.0, 0.3561], ["C", 0.1667, 0.1667, 0.3561], ["C", 0.3333, 0.5, 0.3561], ["C", 0.5, 0.8333, 0.3561], ["C", 0.5, 0.3333, 0.3561], ["C", 0.6667, 0.6667, 0.3561], ["C", 0.8333, 0.0, 0.3561], ["C", 0.6667, 0.1667, 0.3561], ["C", 0.8333, 0.5, 0.3561], ["C", 0.0, 0.8333, 0.3561], ["C", 0.0, 0.3333, 0.3561], ["H", 0.1667, 0.6667, 0.3333], ["H", 0.3333, 0.0, 0.3333], ["H", 0.1667, 0.1667, 0.3333], ["H", 0.3333, 0.5, 0.3333], ["H", 0.5, 0.8333, 0.3333], ["H", 0.5, 0.3333, 0.3333], ["H", 0.6667, 0.6667, 0.3333], ["H", 0.8333, 0.0, 0.3333], ["H", 0.6667, 0.1667, 0.3333], ["H", 0.8333, 0.5, 0.3333], ["H", 0.0, 0.8333, 0.3333], ["H", 0.0, 0.3333, 0.3333], ["Si", 0.0031, 0.4995, 0.0015], ["Si", 0.168, 0.8278, 0.0002], ["Si", 0.003, 0.9991, 0.9955], ["Si", 0.1706, 0.336, 0.0004], ["Si", 0.3356, 0.6643, 0.9992], ["Si", 0.3413, 0.1656, 0.998], ["Si", 0.4987, 0.4985, 0.0009], ["Si", 0.6696, 0.8341, 0.0008], ["Si", 0.5049, 0.002, 0.0002], ["Si", 0.6697, 0.3328, 0.0014], ["Si", 0.8318, 0.6646, 0.0028], ["Si", 0.8414, 0.1718, 0.9995], ["C", 0.1707, 0.665, 0.0137], ["C", 0.3347, 0.9977, 0.0129], ["C", 0.1707, 0.1654, 0.0105], ["C", 0.3356, 0.5, 0.0144], ["C", 0.5017, 0.8334, 0.0124], ["C", 0.5019, 0.3333, 0.0135], ["C", 0.6666, 0.6654, 0.0146], ["C", 0.8381, 0.002, 0.0116], ["C", 0.6724, 0.1672, 0.0139], ["C", 0.8357, 0.5002, 0.0138], ["C", 0.001, 0.8334, 0.0128], ["C", 0.0038, 0.3337, 0.0148], ["Si", 0.1679, 0.6662, 0.0537], ["Si", 0.3333, 0.9996, 0.0532], ["Si", 0.1672, 0.1658, 0.0524], ["Si", 0.3334, 0.4998, 0.054], ["Si", 0.4998, 0.8333, 0.0533], ["Si", 0.4995, 0.333, 0.0536], ["Si", 0.6662, 0.6661, 0.0543], ["Si", 0.8348, 0.0008, 0.0528], ["Si", 0.668, 0.1665, 0.0537], ["Si", 0.8336, 0.4998, 0.0541], ["Si", 0.0002, 0.8342, 0.0533], ["Si", 0.0007, 0.3332, 0.0541], ["C", 0.1667, 0.5, 0.067], ["C", 0.3333, 0.8333, 0.067], ["C", 0.1667, 1.0, 0.067], ["C", 0.3333, 0.3333, 0.067], ["C", 0.5, 0.6667, 0.067], ["C", 0.5, 0.1667, 0.067], ["C", 0.6667, 0.5, 0.067], ["C", 0.8333, 0.8333, 0.067], ["C", 0.6667, 1.0, 0.067], ["C", 0.8333, 0.3333, 0.067], ["C", 0.0, 0.6667, 0.067], ["C", 0.0, 0.1667, 0.067], ["Si", 0.1667, 0.5, 0.1074], ["Si", 0.3333, 0.8333, 0.1074], ["Si", 0.1667, 1.0, 0.1074], ["Si", 0.3333, 0.3333, 0.1074], ["Si", 0.5, 0.6667, 0.1074], ["Si", 0.5, 0.1667, 0.1074], ["Si", 0.6667, 0.5, 0.1074], ["Si", 0.8333, 0.8333, 0.1074], ["Si", 0.6667, 1.0, 0.1074], ["Si", 0.8333, 0.3333, 0.1074], ["Si", 0.0, 0.6667, 0.1074], ["Si", 0.0, 0.1667, 0.1074], ["C", 0.1667, 0.6667, 0.1208], ["C", 0.3333, 0.0, 0.1208], ["C", 0.1667, 0.1667, 0.1208], ["C", 0.3333, 0.5, 0.1208], ["C", 0.5, 0.8333, 0.1208], ["C", 0.5, 0.3333, 0.1208], ["C", 0.6667, 0.6667, 0.1208], ["C", 0.8333, 0.0, 0.1208], ["C", 0.6667, 0.1667, 0.1208], ["C", 0.8333, 0.5, 0.1208], ["C", 0.0, 0.8333, 0.1208], ["C", 0.0, 0.3333, 0.1208], ["Si", 0.1667, 0.6667, 0.1611], ["Si", 0.3333, 0.0, 0.1611], ["Si", 0.1667, 0.1667, 0.1611], ["Si", 0.3333, 0.5, 0.1611], ["Si", 0.5, 0.8333, 0.1611], ["Si", 0.5, 0.3333, 0.1611], ["Si", 0.6667, 0.6667, 0.1611], ["Si", 0.8333, 0.0, 0.1611], ["Si", 0.6667, 0.1667, 0.1611], ["Si", 0.8333, 0.5, 0.1611], ["Si", 0.0, 0.8333, 0.1611], ["Si", 0.0, 0.3333, 0.1611], ["C", 1.0, 0.5, 0.1744], ["C", 0.1667, 0.8333, 0.1744], ["C", 0.0, 0.0, 0.1744], ["C", 0.1667, 0.3333, 0.1744], ["C", 0.3333, 0.6667, 0.1744], ["C", 0.3333, 0.1667, 0.1744], ["C", 0.5, 0.5, 0.1744], ["C", 0.6667, 0.8333, 0.1744], ["C", 0.5, 1.0, 0.1744], ["C", 0.6667, 0.3333, 0.1744], ["C", 0.8333, 0.6667, 0.1744], ["C", 0.8333, 0.1667, 0.1744], ["Si", 1.0, 0.5, 0.2147], ["Si", 0.1667, 0.8333, 0.2147], ["Si", 0.0, 0.0, 0.2147], ["Si", 0.1667, 0.3333, 0.2147], ["Si", 0.3333, 0.6667, 0.2147], ["Si", 0.3333, 0.1667, 0.2147], ["Si", 0.5, 0.5, 0.2147], ["Si", 0.6667, 0.8333, 0.2147], ["Si", 0.5, 1.0, 0.2147], ["Si", 0.6667, 0.3333, 0.2147], ["Si", 0.8333, 0.6667, 0.2147], ["Si", 0.8333, 0.1667, 0.2147], ["C", 0.1667, 0.6667, 0.2282], ["C", 0.3333, 0.0, 0.2282], ["C", 0.1667, 0.1667, 0.2282], ["C", 0.3333, 0.5, 0.2282], ["C", 0.5, 0.8333, 0.2282], ["C", 0.5, 0.3333, 0.2282], ["C", 0.6667, 0.6667, 0.2282], ["C", 0.8333, 0.0, 0.2282], ["C", 0.6667, 0.1667, 0.2282], ["C", 0.8333, 0.5, 0.2282], ["C", 0.0, 0.8333, 0.2282], ["C", 0.0, 0.3333, 0.2282], ["H", 0.1667, 0.6667, 0.251], ["H", 0.3333, 0.0, 0.251], ["H", 0.1667, 0.1667, 0.251], ["H", 0.3333, 0.5, 0.251], ["H", 0.5, 0.8333, 0.251], ["H", 0.5, 0.3333, 0.251], ["H", 0.6667, 0.6667, 0.251], ["H", 0.8333, 0.0, 0.251], ["H", 0.6667, 0.1667, 0.251], ["H", 0.8333, 0.5, 0.251], ["H", 0.0, 0.8333, 0.251], ["H", 0.0, 0.3333, 0.251], ["Si", 0.0501, 0.9019, 0.6405], ["N", 0.7717, 0.6998, 0.7089], ["O", 0.3891, 0.7709, 0.8482], ["O", 0.2732, 0.9806, 0.7288], ["Si", 0.8162, 0.1818, 0.6792], ["O", 0.1702, 0.5801, 0.8779], ["O", 0.3848, 0.0527, 0.8353], ["O", 0.8769, 0.201, 0.9647], ["O", 0.6899, 0.686, 0.9207], ["O", 0.8727, 0.4281, 0.8249], ["O", 0.5754, 0.1847, 0.9192], ["Al", 0.6627, 0.1883, 0.6328], ["N", 0.1625, 0.8258, 0.8644], ["N", 0.632, 0.2838, 0.8606], ["Si", 0.5634, 0.8582, 0.8494], ["O", 0.096, 0.3025, 0.8734], ["Al", 0.3676, 0.8931, 0.7411], ["O", 0.5118, 0.5023, 0.6181], ["Si", 0.1092, 0.9035, 0.7376], ["O", 0.5184, 0.0267, 0.9656], ["O", 0.5265, 0.9661, 0.7201], ["O", 0.3445, 0.5573, 0.7744], ["O", 0.1401, 0.6339, 0.8232], ["Al", 0.4576, 0.5074, 0.7621], ["O", 0.8971, 0.8083, 0.8169], ["Si", 0.3342, 0.5033, 0.9495], ["O", 0.9797, 0.2887, 0.6668], ["O", 0.9625, 0.9504, 0.6178], ["O", 0.0677, 0.4789, 0.7767], ["O", 0.1463, 0.8011, 0.9661], ["Si", 0.5558, 0.3605, 0.7425], ["O", 0.6332, 0.4693, 0.6685], ["Si", 0.752, 0.7217, 0.8365], ["O", 0.6644, 0.377, 0.7177], ["Si", 0.0038, 0.5347, 0.8027], ["Si", 0.9218, 0.6965, 0.6957], ["O", 0.9808, 0.7919, 0.6664], ["O", 0.2585, 0.7061, 0.7431], ["O", 0.1526, 0.0742, 0.8558], ["Si", 0.7739, 0.4553, 0.8486], ["O", 0.1396, 0.0587, 0.6561], ["O", 0.4322, 0.9551, 0.7758], ["O", 0.0899, 0.8884, 0.7724], ["Si", 0.7069, 0.7901, 0.8931], ["O", 0.9961, 0.9596, 0.7278], ["O", 0.3519, 0.6437, 0.6204], ["Si", 0.2096, 0.5484, 0.7549], ["O", 0.6166, 0.0235, 0.8397], ["O", 0.278, 0.315, 0.6724], ["O", 0.0195, 0.4787, 0.6206], ["Si", 0.2308, 0.2209, 0.6445], ["O", 0.127, 0.1336, 0.9083], ["Al", 0.9774, 0.7462, 0.8797], ["O", 0.338, 0.6482, 0.9642], ["O", 0.61, 0.2089, 0.8047], ["Si", 0.1774, 0.2081, 0.8762], ["O", 0.8148, 0.6649, 0.966], ["Si", 0.217, 0.7052, 0.8533], ["Si", 0.0773, 0.4065, 0.6436], ["Si", 0.9348, 0.7705, 0.7858], ["O", 0.8399, 0.9471, 0.909], ["O", 0.6594, 0.3421, 0.617], ["O", 0.8154, 0.1912, 0.6171], ["O", 0.703, 0.5505, 0.8343], ["Si", 0.0138, 0.3532, 0.9524], ["O", 0.8223, 0.6425, 0.6177], ["Si", 0.4482, 0.4694, 0.891], ["O", 0.5621, 0.621, 0.8771], ["O", 0.8779, 0.5598, 0.874], ["O", 0.7035, 0.1258, 0.7614], ["O", 0.887, 0.5346, 0.6857], ["Si", 0.7241, 0.3982, 0.6858], ["O", 0.4834, 0.8165, 0.6606], ["Si", 0.5592, 0.1187, 0.7753], ["O", 0.6614, 0.3195, 0.9668], ["Si", 0.9928, 0.9928, 0.923], ["O", 0.8187, 0.1604, 0.7126], ["O", 0.6416, 0.7834, 0.8304], ["O", 0.1468, 0.855, 0.6204], ["O", 0.5299, 0.3881, 0.9051], ["O", 0.6223, 0.8723, 0.8817], ["O", 0.4373, 0.5809, 0.6822], ["Al", 0.6629, 0.5034, 0.6316], ["O", 0.3668, 0.1054, 0.8867], ["Al", 0.6252, 0.6264, 0.684], ["O", 0.3793, 0.169, 0.9635], ["O", 0.5117, 0.0364, 0.6189], ["Al", 0.0009, 0.8008, 0.9513], ["N", 0.0031, 0.9728, 0.9591], ["O", 0.6718, 0.8134, 0.9663], ["O", 0.4308, 0.4056, 0.7284], ["Si", 0.5296, 0.1737, 0.9519], ["N", 0.1737, 0.3631, 0.9639], ["Si", 0.1544, 0.4425, 0.8949], ["O", 0.0346, 0.7446, 0.7214], ["N", 0.7088, 0.2513, 0.6694], ["Al", 0.3043, 0.42, 0.7029], ["Si", 0.6607, 0.6667, 0.9535], ["O", 0.7209, 0.904, 0.7344], ["O", 0.0052, 0.8353, 0.9145], ["Si", 0.6503, 0.8707, 0.6498], ["Si", 0.6875, 0.0369, 0.7323], ["O", 0.663, 0.8787, 0.6159], ["O", 0.3421, 0.3396, 0.8691], ["N", 0.4981, 0.5196, 0.9635], ["N", 0.3201, 0.4846, 0.9129], ["O", 0.7537, 0.0252, 0.6638], ["Si", 0.3714, 0.647, 0.6555], ["O", 0.9956, 0.4835, 0.9669], ["O", 0.1517, 0.3152, 0.6237], ["O", 0.8276, 0.7834, 0.8689], ["O", 0.1996, 0.4449, 0.7277], ["O", 0.2017, 0.5366, 0.6631], ["Si", 0.8251, 0.8365, 0.7336], ["Si", 0.5621, 0.1402, 0.8359], ["O", 0.8115, 0.7662, 0.7649], ["O", 0.4988, 0.2059, 0.7558], ["O", 0.5969, 0.4771, 0.7682], ["O", 0.0273, 0.3873, 0.919], ["Si", 0.2642, 0.0086, 0.86], ["Si", 0.5288, 0.2457, 0.8917], ["O", 0.9343, 0.6201, 0.7868], ["O", 0.6866, 0.7461, 0.6564], ["O", 0.33, 0.2089, 0.6195]]}, "definitions": "The barrier for holes is the channel's valence edge less the insulator's, and that for electrons is the insulator's conduction edge less the channel's. By our own rule, the glass's valence edge passes over one filled level for every 20 anions, which in oxides usually puts it 0.2 to 0.7 eV under the highest, and with nitrogen can put it further. Its conduction edge passes over up to as many empty levels that are spread over fewer than ten atoms.", "run_times": ["r²SCAN and HSE06 on the channel's crystal (8 atoms): 8 s on 16 vCPUs (Intel Xeon).", "melt, quench and vibrations of the glass with PET-MAD, 6 runs (118 atoms): 1,769 to 3,896 s each on 4 vCPUs (AMD EPYC).", "r²SCAN relaxation of the glass in the DFT code, 6 runs (118 atoms): 90 to 330 s each on 16 vCPUs (AMD EPYC, Intel Xeon).", "levels of the glass in the DFT code, once with HSE06 and twice with dielectric-dependent PBE0, 6 runs (118 atoms): 316 to 517 s each on 16 vCPUs (AMD EPYC, Intel Xeon).", "melt and quench of the insulator on the channel with PET-MAD, 10 runs (292 atoms): 755 to 5,074 s each on 16 vCPUs (AMD EPYC, Intel Xeon).", "r²SCAN relaxation of the stack in the DFT code, 10 runs (388 atoms): 154 to 394 s each on 16 vCPUs (AMD EPYC, Intel Xeon)."]}